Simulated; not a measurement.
{"property": "capture of carriers at a defect's level", "host": "monoclinic HfO₂", "formula": "HfO2", "space_group": "P2_1/c", "defect": "Re on a site of Hf", "symbol": "Re_Hf", "level": "(-3/-4)", "method": "Every value is calculated by DFT, and not measured, in our plane-wave PAW DFT code. Each is under its method's name: the screened hybrid HSE06; DD-r²SCAN, which is r²SCAN with a share of 1/ε∞ = 0.22 of unscreened exact exchange; the middle-range hybrid HISS; or plain r²SCAN, whose gap is too narrow. The cell has 144 sites, on r²SCAN's lattice, with one mean-value k-point and smooth cutoffs centred on 510 eV (HSE06 and HISS) and 540 eV (DD-r²SCAN and r²SCAN). Each charge's start came from a search of many sites, shapes and spins in r²SCAN and HSE06. HSE06 relaxed those starts. To find two states that a downhill path joins, one charge's structure is then given the other charge and relaxed. Each method relaxed both states at those spins, and followed each along the line through the minima, with closed shells kept unpolarised. Lower electronic states were searched for at both minima's structures, and not at the other points. The points take a looser SCF tolerance than the default, which moved a test's energy by under 0.2 meV. Where the carrier leaves its orbital on the defect, the difference of the two curves is extended as a straight line. Levels have Kumagai and Oba's correction (Phys. Rev. B 89, 195205), and count from that method's own band edges. The ions beyond the cell are added, as a second vibration that a point charge displaces, to the relaxation energies, Huang–Rhys factors, light, barriers and cross-sections. Cross-sections follow Alkauskas, Yan and Van de Walle (Phys. Rev. B 90, 075202), on each method's anharmonic curves. All take HSE06's electron–phonon coupling with the bands within 26 meV of the edge, uncorrected for the cell's charge, and a point charge's Sommerfeld factor at HSE06's harmonic mean mass. That analysis is by our own code. There is no spin–orbit coupling, dispersion term, vibrational entropy or narrowing of the gap by vibrations.", "lab_check": {"result": "This kind missed most of the marks that were set before it was compared with measurements. Only its levels passed. The figures are HSE06's, mostly for Si, Ge and GaN, and no gate oxide or silicon nitride was checked.", "levels": "Passed in HSE06 and DD-r²SCAN, and missed in the other two. 55 of 57 were found, and missed by 0.13 eV on average (10% of the gap), and by up to 0.67. DD-r²SCAN's missed by 0.13, HISS's by 0.18 and r²SCAN's by 0.28. Differences within a host missed by 0.14 eV, which is 90% of their mean size, though those over 0.2 eV had the right sign in 93% of pairs. The only three in oxides (Ga₂O₃ and ZnO) were all about 0.4 eV too shallow (34 to 71% of their depth). HSE06's gaps of GaN and AlN are 8% too narrow, and the other hybrids' 5 to 16% too wide. Oxides' gaps may be further off.", "relaxation_energies": "Missed. 20 were too large by 0.17 eV on average (53% of the measured mean), as an offset and not a factor, and the other hybrids' were larger still. In GaN about 0.07 eV of that comes from how the measured ones are defined. Changes within a host were good to 28%, and those over 0.1 eV had the right sign in 96% of pairs. Ten phonon energies were 37% too low, largely as they leave out the ions beyond the cell.", "light": "Missed. All 16 energies were too low, by 0.45 eV on average (17%; DD-r²SCAN's missed by 12% and HISS's by 11%) and by up to 1.3 in ZnO, though changes over 0.2 eV within a host all had the right sign. Ten widths in GaN were within 11% on average, but their order was unreliable.", "cross_sections": "Missed badly. 30 of 44 got a value. The 16 that release under three times their relaxation energy were off by a median factor of 10, and by up to 10⁵. The other 14 were off by a median factor of about 6,000, and by up to 10¹⁰ or more, nearly all too low, as were all 7 at attractive centres.", "barriers": "Missed. The cross-sections' own had a value for only 11, which missed by 0.02 eV on average, or as much as their size. Of the 16 classical barriers on the curves, 8 were under 0.1 eV, and the rest were 0.12 to 2.3 eV. So a high barrier or a small cross-section here doesn't show that the real capture is slow."}, "known_error": "A random sample, of 69 levels of 25 defects, was repeated in HSE06 in a cell about twice as large, at one k-point. In gaps over 2 eV the levels moved by 0.3% of the gap on average, the relaxation energies by 1.5% of their mean and the barriers by 5% of theirs. In narrower gaps those were 1.3%, 7% and 27%, the last mostly in a few cases. Cross-sections typically moved under twofold, but at worst by over 10⁵ (in Ge). By the later, fuller set of those repeats, about one in nine distances between the minima, and one in seven Huang–Rhys factors, moved by 10% or more. Searching 26 crossings in all coordinates changed their barriers by about 20% of their mean, and lowered 5 by over 0.1 eV. In a small cell, VASP's HSE06 repeated 172 sums of the two relaxation energies to 0.3% of their mean in the wider gaps, and to 0.5% in the narrower. In one more it ended in another electronic state, and was 55% higher. A barrier that rests on an extended curve is rough. Searching 47 defects again, with three times the random moves, found a state that was over 0.1 eV lower at 5 of their 154 stable charges (3%), all in oxides.", "definitions": "Q is the mass-weighted distance along the straight line from the higher charge's minimum (x = 0) to the lower's (x = 1). A charge's relaxation energy is its energy at the other's structure above its own minimum. Its phonon energy is from the cell's curvature along Q about that minimum, and its Huang–Rhys factor counts the phonons in its relaxation. A barrier on the curves is the least classical energy at which the two states meet, with the carrier at its band's edge. Tunnelling or a crossing off the line can make a real activation energy far lower, and a repulsive centre's field adds to it. Marcus's is (released − λ)²/4λ, for the mean relaxation energy λ, where the two are within twofold. A capture is inverted if it releases more than the final charge's relaxation energy. Light's energies are vertical ones, between the level and that band's edge. They're given where they lie in the gap and both charges keep the carrier on the defect, and don't show that it glows. A width is at half height, for a Gaussian. It takes one vibration along the line for all those in the cell, and so is narrower than they would give wherever soft and stiff ones both take part. A cross-section is for direct capture by many phonons alone, into one final structure, and is the coefficient over √(3kT/m), with the density-of-states mass. It leaves out capture through excited or hydrogen-like states, other vibrations, Auger capture and light, so a real one can be far larger. The carrier is taken to be in its band, though many oxides trap holes by themselves. A host's atom between the sites, with an empty site beside it, has sometimes just swung aside by about 1 Å, with its bonds whole. A small v is a vacancy.", "notes_with_values_in_HSE06_unless_they_name_another_method": ["In this host HSE06 traps a hole with no defect, about 0.11 eV from its band's edge. So a defect binds one only by as much as its level is deeper than that.", "Some of these results are doubtful; see the notes after them."], "band_gap_eV": {"HSE06": 5.72, "DD-r²SCAN": 6.58, "HISS": 6.58, "r²SCAN": 4.59}, "level_above_valence_band_eV": {"HSE06": 4.31, "DD-r²SCAN": 4.71, "HISS": 5.0, "r²SCAN": 3.48}, "distance_between_the_minima_u½Å": {"HSE06": 2.52, "DD-r²SCAN": 2.57, "HISS": 2.48, "r²SCAN": 2.51}, "longest_move_of_an_atom_Å": {"HSE06": 0.17, "DD-r²SCAN": 0.17, "HISS": 0.16, "r²SCAN": 0.17}, "part_of_each_relaxation_energy_from_ions_beyond_the_cell_eV": 0.28, "states": [{"charge": -3, "net_spin_μB": 0, "structure_in_HSE06": "One O lies between the sites, with 3 Hf at 2.04 to 2.35 Å and 4 O at 2.42 to 2.63 Å. One O lies between the sites, with 4 Hf at 2.10 to 2.28 Å and 5 O at 2.43 to 2.69 Å. One Re lies 0.52 Å from a 7-fold site of Hf, with 4 O at 1.93 to 2.23 Å and 2 Hf at 2.67 to 2.73 Å. A 3-fold site of O is empty, 4.01 Å from the O, 1.78 Å from the O and 1.63 Å from the Re. A 3-fold site of O is empty, 1.24 Å from the O, 1.22 Å from the O and 4.29 Å from the Re. The two empty sites are 2.79 Å apart.", "relaxation_energy_eV": {"HSE06": 0.99, "DD-r²SCAN": 1.03, "HISS": 1.06, "r²SCAN": 0.93}, "phonon_energy_meV": {"HSE06": 31, "DD-r²SCAN": 31, "HISS": 33, "r²SCAN": 30}, "Huang_Rhys_factor": {"HSE06": 26.0, "DD-r²SCAN": 27.0, "HISS": 27.0, "r²SCAN": 25.0}}, {"charge": -4, "net_spin_μB": 1, "structure_in_HSE06": "One O lies between the sites, with 3 Hf at 2.04 to 2.32 Å and 5 O at 2.41 to 2.65 Å. One O lies between the sites, with 4 Hf at 2.11 to 2.25 Å and 5 O at 2.43 to 2.71 Å. One Re lies 0.55 Å from a 7-fold site of Hf, with 4 O at 2.01 to 2.17 Å and 2 Hf at 2.59 to 2.68 Å. A 3-fold site of O is empty, 4.04 Å from the O, 1.82 Å from the O and 1.60 Å from the Re. A 3-fold site of O is empty, 1.27 Å from the O, 1.20 Å from the O and 4.23 Å from the Re. The two empty sites are 2.79 Å apart.", "relaxation_energy_eV": {"HSE06": 1.02, "DD-r²SCAN": 1.06, "HISS": 1.08, "r²SCAN": 0.95}, "phonon_energy_meV": {"HSE06": 31, "DD-r²SCAN": 32, "HISS": 33, "r²SCAN": 30}, "Huang_Rhys_factor": {"HSE06": 27.0, "DD-r²SCAN": 28.0, "HISS": 27.0, "r²SCAN": 26.0}}], "electron_capture": {"reaction": "Re_Hf(-3) + e⁻ → Re_Hf(-4)", "centre": "repulsive", "energy_released_eV": {"HSE06": 1.41, "DD-r²SCAN": 1.87, "HISS": 1.58, "r²SCAN": 1.11}, "barrier_on_the_curves_eV": {"HSE06": 0.04, "HISS": 0.06, "r²SCAN": 0.01}, "Marcus's_barrier_eV": {"HSE06": 0.04, "DD-r²SCAN": 0.16, "HISS": 0.06, "r²SCAN": 0.01}, "emitted_light_eV": {"HSE06": 0.39, "DD-r²SCAN": 0.81, "HISS": 0.5, "r²SCAN": 0.16}, "its_width_at_0_K_eV": {"DD-r²SCAN": 0.51}, "absorbed_light_that_frees_the_carrier_eV": {"HSE06": 2.4, "DD-r²SCAN": 2.91, "HISS": 2.64, "r²SCAN": 2.04}, "doubts_on_the_cross_section": "In HSE06 the curves cross close to the minimum at which the coupling was taken, where a coupling that is linear in the move vanishes, so the cross-section may be off tenfold or more, mostly by being too small. A point charge overstates the repulsion of so heavy or weakly screened a carrier.", "direct_multiphonon_cross_section_at_300_K_cm²": {"HSE06": 1.7e-21, "DD-r²SCAN": 2e-22, "HISS": 1.2e-21}, "its_range_among_the_hybrids_in_decades": 0.9, "in_HSE06": {"coupling_eV_per_u½Å": 0.045, "coupling_taken_at": "Re_Hf(-3)", "Sommerfeld_factor_at_300_K": 4.6e-06, "coefficient_at_300_K_cm³_per_s": 1.6e-14, "cross_section_cm²": {"150 K": 2.5e-23, "450 K": 1.3e-20}, "its_activation_energy_near_300_K_eV": 0.14}}, "hole_capture": {"reaction": "Re_Hf(-4) + h⁺ → Re_Hf(-3)", "centre": "attractive", "energy_released_eV": {"HSE06": 4.31, "DD-r²SCAN": 4.71, "HISS": 5.0, "r²SCAN": 3.48}, "barrier_rests_on_an_extended_curve_in": "HSE06, DD-r²SCAN and HISS", "barrier_on_the_curves_eV": {"HSE06": "over 2.5", "DD-r²SCAN": "over 2.5", "HISS": "over 2.5"}, "Marcus's_barrier_eV": {"HSE06": "over 2.5", "DD-r²SCAN": "over 2.5", "HISS": "over 2.5", "r²SCAN": 1.71}, "emitted_light_eV": {"HSE06": 3.32, "DD-r²SCAN": 3.67, "HISS": 3.94, "r²SCAN": 2.55}, "its_width_at_0_K_eV": {"HSE06": 0.49, "DD-r²SCAN": 0.5, "HISS": 0.51, "r²SCAN": 0.48}, "absorbed_light_that_frees_the_carrier_eV": {"HSE06": 5.33, "DD-r²SCAN": 5.77, "HISS": 6.07, "r²SCAN": 4.43}, "doubts_on_the_cross_section": "In HSE06 the capture releases over three times its relaxation energy, where one vibration gives far too little, and other routes usually take over. An attractive centre often captures much faster through its hydrogen-like states.", "direct_multiphonon_cross_section_at_300_K_cm²": {"HSE06": "under 1e-24", "DD-r²SCAN": "under 1e-24", "HISS": "under 1e-24", "r²SCAN": "under 1e-24"}, "in_HSE06": {"coupling_eV_per_u½Å": 0.0054, "coupling_taken_at": "Re_Hf(-3)", "Sommerfeld_factor_at_300_K": 60.0}}, "agreement_between_methods": {"the_level_lies": {"in the gap's upper half": "HSE06, DD-r²SCAN, HISS and r²SCAN"}, "the_lower_barrier_on_the_curves_is": {"the electron's": "HSE06, DD-r²SCAN, HISS and r²SCAN"}, "the_electron's_capture_is": {"inverted": "HSE06, DD-r²SCAN, HISS and r²SCAN"}, "the_hole's_capture_is": {"inverted": "HSE06, DD-r²SCAN, HISS and r²SCAN"}, "range_of_λ_among_the_hybrids_as_percent_of_its_mean": 6}, "atoms_in_HSE06": {"orbital_that_takes_the_carrier": "By Löwdin's projections at x = 0.5 and one k-point, which can make like atoms differ, it has 68% on Re1 (mostly d) and 6% on O3 (mostly p), and 2% on the half of the atoms that is furthest from the defect.", "bonds_and_near_distances_that_change_most_Å_from_-3_to_-4": ["Hf3–Re1 2.729 → 2.594", "O4–Re1 1.941 → 2.066", "O9–Hf3 2.518 → 2.637", "Hf6–O5 2.241 → 2.153", "O3–Re1 1.929 → 2.014", "O5–Re1 2.053 → 2.132"], "columns": "atom | place at x = 0, in Å from the defect's middle | move to x = 1, in Å | moments at x = 0 and 1, in μB | Bader charges likewise", "nearest_atoms": ["O1 | -0.45 0.96 2.38 | -0.01 0.01 0.03 | 0.00 0.00 | -1.34 -1.34", "O2 | 0.35 -0.28 0.45 | 0.02 0.01 0.04 | 0.00 0.00 | -1.39 -1.39", "Re1 | -0.18 -0.82 -2.79 | -0.09 -0.01 0.07 | 0.00 0.81 | 1.00 0.69", "Hf1 | 1.74 -1.23 -0.99 | 0.01 -0.01 -0.01 | 0.00 0.00 | 2.52 2.50", "Hf2 | 1.37 1.41 1.58 | -0.02 -0.01 -0.02 | 0.00 0.00 | 2.75 2.75", "Hf4 | -1.12 -0.95 2.00 | 0.00 0.01 0.00 | 0.00 0.00 | 2.75 2.74", "O3 | 1.24 -2.12 -2.85 | 0.09 0.08 -0.05 | 0.00 0.05 | -1.27 -1.30", "O4 | 0.72 0.50 -3.89 | 0.04 -0.01 -0.05 | 0.00 0.04 | -1.29 -1.32", "O5 | -1.98 0.06 -2.34 | -0.16 0.04 0.01 | 0.00 0.03 | -1.36 -1.37", "O6 | -1.41 -2.52 -2.03 | -0.01 -0.02 -0.03 | 0.00 0.02 | -1.38 -1.38", "Hf5 | -1.55 1.11 4.44 | 0.00 0.00 0.00 | 0.00 0.00 | 2.76 2.76", "O7 | -0.64 -0.68 4.14 | 0.00 -0.01 0.01 | 0.00 0.00 | -1.34 -1.35", "O8 | -2.31 0.07 0.32 | 0.00 0.00 0.02 | 0.00 0.00 | -1.42 -1.42", "O9 | -1.91 2.74 0.56 | -0.03 0.03 0.02 | 0.00 0.00 | -1.40 -1.40", "Hf6 | -3.01 -1.46 -1.04 | 0.04 0.03 -0.01 | 0.00 0.00 | 2.75 2.73"]}, "curves_in_HSE06": {"columns": "x | Q in u½Å | the cell's energy in eV above its own minimum, of Re_Hf(-3) | of Re_Hf(-4). Brackets mark a point that the curve leaves out, as one charge's electrons are changing their state there or before it, and a dash one that wasn't obtained.", "points": ["-1.90 | -4.79 | 2.598 | –", "-1.39 | -3.51 | 1.399 | (3.406)", "-0.91 | -2.29 | 0.600 | 2.542", "-0.44 | -1.11 | 0.141 | 1.494", "0.00 | 0.00 | 0.000 | 0.731", "0.25 | 0.63 | 0.045 | 0.414", "0.50 | 1.26 | 0.179 | 0.185", "0.75 | 1.89 | 0.401 | 0.046", "1.00 | 2.52 | 0.707 | 0.000", "1.43 | 3.62 | 1.429 | 0.142", "1.89 | 4.77 | 2.434 | 0.604", "2.35 | 5.93 | 3.708 | 1.405", "2.83 | 7.13 | (5.335) | 2.604"]}, "host_crystal": {"primitive_cell_Å": ["5.1136 0.0000 -0.0068", "0.0000 5.1816 0.0000", "-0.8647 0.0000 5.2237"], "supercell_matrix": [[-1, 2, -1], [1, 2, 1], [2, -1, -1]], "nearest_image_Å": 12.4, "means_over_directions_in_r²SCAN": {"optical_permittivity": 4.55, "static_permittivity": 17.6, "mean_longitudinal_optical_phonon_meV": 83}, "masses_of_one_band_and_valley_in_HSE06": {"electron": {"density_of_states": 1.6, "harmonic_mean": 1.3}, "hole": {"density_of_states": 3.1, "harmonic_mean": 2.7}}}, "notes_on_the_results": {"notes_with_values_in_HSE06_unless_they_name_another_method": ["This Re_Hf(-3) lies 0.54 eV above the lowest that was found at that charge, and so is metastable. The level between the two charges' lowest states is at 4.85 eV from the valence band's edge.", "Re_Hf(-3) is never the lowest charge (a negative U), by at least 0.16 eV: -1 and -4 are equal at 5.01 eV from the valence band's edge.", "At its own structure Re_Hf(-3) has a lower electronic state than the one whose values are given: by 0.04 eV in HSE06 (net spin 0 μB), 0.11 eV in DD-r²SCAN (net spin 0 μB), 0.11 eV in HISS (net spin 2 μB) and 0.05 eV in r²SCAN (net spin 0 μB).", "At the other charge's structure Re_Hf(-3) has a lower electronic state than the one whose values are given: by 0.33 eV in HSE06 (net spin 2 μB), 0.51 eV in DD-r²SCAN (net spin 2 μB), 0.46 eV in HISS (net spin 2 μB) and 0.33 eV in r²SCAN (net spin 2 μB)."]}, "run_times": ["HSE06 relaxation and search for lower electronic states in our DFT code, 4 runs (144 atoms): 33 to 382 s each on one H100.", "HSE06 in our DFT code: both charges' relaxations, the points of both curves, and the searches for lower electronic states (144 atoms): 759 s on one H100.", "HSE06 relaxation of the perfect supercell, and band edges in the primitive cell, in our DFT code (144 atoms): 19 s on one H200.", "HSE06 electron–phonon couplings with the band edges in our DFT code (144 atoms): 76 s on one H100.", "DD-r²SCAN in our DFT code: both charges' relaxations, the points of both curves, and the searches for lower electronic states (144 atoms): 679 s on one H100.", "DD-r²SCAN relaxation of the perfect supercell, and band edges in the primitive cell, in our DFT code (144 atoms): 17 s on one H200.", "HISS in our DFT code: both charges' relaxations, the points of both curves, and the searches for lower electronic states (144 atoms): 391 s on one H100.", "HISS relaxation of the perfect supercell, and band edges in the primitive cell, in our DFT code (144 atoms): 49 s on one H200.", "r²SCAN in our DFT code: both charges' relaxations, the points of both curves, and the searches for lower electronic states (144 atoms): 3,726 s on 32 vCPUs (Intel Xeon).", "r²SCAN relaxation of the perfect supercell, and band edges in the primitive cell, in our DFT code (144 atoms): 20 s on 32 vCPUs (AMD EPYC)."]}